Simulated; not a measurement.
{"formula": "Mn2FeAlC", "space_group": "P4/mmm", "property": "altermagnetism and spin splitting", "method": {"name": "r²SCAN", "program": "dft", "known_error": "Its classing of a given order agreed with a second analysis for all 137 antiferromagnets in our tests, so it is as sure as the calculated order and structure."}, "notes": ["The remaining notes are on the crystal's structure and ground state.", "r²SCAN puts the magnetic metals Cr, Fe and Co too low in energy beside many of their compounds, so one that has been made can seem unstable, most of all where that element is among its competing phases.", "r²SCAN can give a metal moments that are too large, or that the real one lacks, and can choose the wrong order."], "caution": "The crystal's structure or ground state is in some doubt; see the notes after the results.", "values": {"is_altermagnet": false, "largest_spin_moment_within_a_sphere_μB": 2.82}, "structure": {"cell": {"a": 3.975, "c": 3.778}, "sites": [["Mn", "2e", 0, 0.5, 0.5], ["Fe", "1a", 0, 0, 0], ["Al", "1c", 0.5, 0.5, 0], ["C", "1b", 0, 0, 0.5]], "relaxed_in": "r²SCAN", "starting_structure": "a calculated one from the Open Quantum Materials Database"}, "ground_state": {"method": "r²SCAN", "program": "dft", "energy_above_hull_meV_per_atom": 38, "magnetic_order": "antiferromagnetic"}, "notes_on_the_results": {"notes": ["In the calculated order, spins are opposed in 1/4 of the Fe–Mn pairs at 2.74 Å and in 1/4 of the Mn–Mn pairs at 2.81 Å. The real crystal's pattern can be another.", "It isn't an altermagnet, since a translation takes one spin's atoms to the other's, which makes the two spins' bands the same at every k-point. None of the orders that were searched is one.", "The remaining notes are on the crystal's structure and ground state.", "In its magnetic order, a distortion strains the crystal by up to 1.0% and shifts atoms by up to 0.07 Å, which is averaged out in the structure that is given."]}}